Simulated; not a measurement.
{"formula": "LaAuBi", "space_group": "C2/m", "property": "electric field gradients and quadrupole couplings", "method": {"name": "r²SCAN+rVV10", "program": "dft", "known_error": "These runs use's own PAW data, which differ from the ground state's."}, "notes": ["Spin–orbit coupling is left out, which can move the gradients at and beside Au and Bi. In our tests it moved some heavy elements' by next to nothing, and Bi's in Bi₂Se₃ by over half."], "caution": "Some of these results are doubtful; see the notes after them.", "structure": {"cell": {"a": 12.055, "b": 4.541, "c": 7.638, "beta": 127.62}, "sites": [["La", "4i", 0.0449, 0, 0.2873], ["Au", "4i", 0.362, 0, 0.9152], ["Bi", "4i", 0.3206, 0, 0.2846]], "relaxed_in": "r²SCAN+rVV10", "starting_structure": "a calculated one from the Alexandria database"}, "values": {"sites": {"La": {"Vzz_1e21_V_per_m2": -4.66, "asymmetry": 0.54, "isotope": "139La", "quadrupole_coupling_size_MHz": 23.2, "highest_NQR_line_MHz": 4.82}, "Au": {"Vzz_1e21_V_per_m2": 19.7, "asymmetry": 0.23, "isotope": "197Au", "quadrupole_coupling_size_MHz": 260, "highest_NQR_line_MHz": 131}, "Bi": {"Vzz_1e21_V_per_m2": -22.7, "asymmetry": 0.91, "Vzz_axis": "at 80° to its shortest bond (to Au)", "isotope": "209Bi", "quadrupole_coupling_size_MHz": 231, "highest_NQR_line_MHz": 35.9}}}, "ground_state": {"method": "r²SCAN+rVV10", "program": "dft", "energy_above_hull_meV_per_atom": 109, "magnetic_order": "none"}, "notes_on_the_results": {"notes": ["The gradients are for atoms at rest. Vzz is the tensor's principal value of largest size. A coupling is the size of eQVzz/h, for the isotope's tabulated quadrupole moment Q (Stone, IAEA, INDC(NDS)-0833, 2021, and for Bi arXiv:2503.19488).", "By Löwdin's projections in the DFT code, Bi's p orbital along the axis of Vzz holds 1.31 electrons, and the two across it 1.22 each on average. These counts move charge from anions to cations, so they compare only between sites with like neighbours, and to about 0.03 electron. In our tests an imbalance of under 0.2 electron followed the gradient poorly.", "The gradient at Au is less sure than the known error says. Those of linear gold(I) were 11 to 38% too small, and those of square-planar gold(III) up to 1.9 mm/s off, most of all where the measured one is near zero.", "At La and Au, a coarser mesh of k-points may change the gradient by up to a quarter, or by 0.04 × 10²¹ V/m² where it is small.", "Where the asymmetry is near 1, Vzz's sign and axis say little.", "The remaining notes are on the crystal's structure and ground state.", "Another structure of this formula, one built by analogy with a form of LaAuSb, in space group P6_3/mmc, lies 78 meV per atom below the crystal."]}, "run_times": {"this_property": ["r²SCAN+rVV10 single point with electric field gradients (6 atoms, 2,376 k-points): 59 s on 16 vCPUs (Intel Xeon).", "r²SCAN+rVV10 single point with electric field gradients on a coarser k-mesh as a check (6 atoms, 1,176 k-points): 2.2 min on 4 vCPUs (Intel Xeon).", "r²SCAN+rVV10 single point (6 atoms, 576 k-points): 18 s on 16 vCPUs (Intel Xeon).", "Together these used 29 vCPU-minutes."]}}